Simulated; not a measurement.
{"formula": "Zr3C2Bi", "space_group": "P6_3/mmc", "property": "Bader charges", "method": {"name": "r²SCAN, with Bader's analysis of the density", "program": "our DFT code", "known_error": "In our tests on over 100 crystals, our DFT code's and VASP's mean charges of an element differed by 0.01 e in the median, and by about 0.3 e at most, in perchlorates, where our DFT code's match a calculation with all the electrons."}, "notes": ["Sites are numbered by element in the order of the structure's list, and are given only where an element's atoms differ by 0.05 e or more.", "A Bader charge is not an oxidation state: in a salt it's usually smaller, and in an alloy it also counts how the atoms share the space.", "Our own script averages the atoms' charges, and gives any maximum of the density on a bond between two like atoms of a non-metal or metalloid to those atoms.", "Electrons between the atoms, as in an electride, count as an atom's unless the density has a maximum there.", "The values leave out spin–orbit coupling."], "structure": {"cell": {"a": 3.424, "c": 19.898}, "sites": [["Zr", "2a", 0, 0, 0], ["Zr", "4f", "1/3", "2/3", 0.127], ["C", "4f", "1/3", "2/3", 0.5702], ["Bi", "2b", 0, 0, 0.25]], "relaxed_in": "r²SCAN", "starting_structure": "a calculated one from the Open Quantum Materials Database"}, "values": {"mean_charges_e": {"Zr": 1.74, "C": -2.14, "Bi": -0.92}, "charges_of_unlike_sites_e": {"Zr1": 1.89, "Zr2": 1.66}, "mean_basin_volumes_Å3": {"Zr": 13.4, "C": 15.3, "Bi": 30.3}}, "ground_state": {"method": "r²SCAN", "program": "our DFT code", "energy_above_hull_meV_per_atom": 0, "magnetic_order": "none"}, "run_times": {"this_property": ["Our DFT code, r²SCAN single point with Bader charges (12 atoms, 675 k-points): 22 s on 4 vCPUs (AMD EPYC)."]}}